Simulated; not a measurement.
{"formula": "Nb2Co2Ga", "space_group": "P4/mbm", "property": "altermagnetism and spin splitting", "method": {"name": "r²SCAN", "program": "The DFT code and BoltzTraP2 26.3.1", "known_error": "Its classing of a given order agreed with a second analysis for all 137 antiferromagnets in our tests, and r²SCAN overstated the largest splitting by 40% in the one metal that we set against photoemission (Yang et al., arXiv:2405.12575)."}, "notes": ["The remaining notes are on the crystal's structure and ground state.", "r²SCAN puts the magnetic metals Cr, Fe and Co too low in energy beside many of their compounds, so one that has been made can seem unstable, most of all where that element is among its competing phases.", "r²SCAN can give a metal moments that are too large, or that the real one lacks, and can choose the wrong order."], "structure": {"cell": {"a": 6.825, "c": 3.094}, "sites": [["Nb", "4g", 0.1718, 0.6718, 0], ["Co", "4h", 0.3709, 0.8709, 0.5], ["Ga", "2b", 0, 0, 0.5]], "relaxed_in": "r²SCAN", "starting_structure": "a calculated one from the Alexandria database"}, "values": {"is_altermagnet": true, "largest_spin_moment_within_a_sphere_μB": 0.98, "wave_type": "d", "mean_splitting_in_the_top_1_eV_of_filled_states_eV": 0.065, "mean_splitting_in_the_bottom_1_eV_of_empty_states_eV": 0.092, "largest_splitting_in_those_filled_states_eV": 0.453, "largest_spin_polarisation_of_a_current_percent": 8, "is_clearly_below_other_sorts_of_order": false, "best_other_order_less_best_altermagnet_meV_per_magnetic_atom": 2.9}, "ground_state": {"method": "r²SCAN", "program": "dft", "energy_above_hull_meV_per_atom": 126, "magnetic_order": "antiferromagnetic"}, "notes_on_the_results": {"notes": ["In the calculated order, spins are parallel out to 3.09 Å, and opposed in all of the Co–Co pairs at 3.79 Å and in none at 3.97 Å. The real crystal's pattern can be another.", "It is an altermagnet, of d-wave type. No translation or inversion takes one spin's atoms to the other's, but a fourfold rotation does. So the two spins' bands are split, with a sign that changes across two surfaces through Γ. Of the orders that were searched, the best that isn't an altermagnet lies 5.7 meV per Co higher. That compares the best order of each sort on the structure and k-points of the search's rougher runs, and so leaves out what each gains by relaxing. An order that alternates from cell to cell is no altermagnet. For each of the 5 distinct ways to double the cell, the one that is most like this order was also run, with no atom moved from this order's own relaxed structure. The lowest of those, which alternates across the (100) planes, lies within 4 meV per Co of it, which is too close to rank. Of the others, 1 couldn't be compared, since it turned into an altermagnet as the electrons converged. One more start in a doubled cell had only some of the spins alternate. Its cell and atoms were relaxed, after which its last run ends ferrimagnetic, and lies 19 meV per Co higher. The energy that is given for the best other order counts the lowest of the doubled cells too.", "The splittings leave out spin–orbit coupling, and are between each band and the same band of the other spin at its k-point. A mean splitting is over a mesh of 1,009 k-points that is skewed to keep off the planes where symmetry allows no splitting. The largest splitting found in the top 1 eV of the filled states is 0.45 eV, between −0.82 and −0.37 eV from the Fermi level, at a point near k = (0.28, 0.27, 0.39). Bands are paired in order of energy, which understates a splitting where they cross. By BoltzTraP2, at 300 K and with one relaxation time for both spins, a current is polarised by up to 8%, one way along [1 1 0] and the other way along [1 −1 0]. Here k is in the reciprocal axes of the conventional cell."]}, "run_times": {"this_property": ["r²SCAN single point with band energies (10 atoms, 550 k-points, bands at 504 k-points, spin-polarised): 3.0 min on 16 vCPUs (Intel Xeon).", "BoltzTraP2, band interpolation and Boltzmann transport for one spin (10 atoms, 6 bands, 240 irreducible k-points): 3 s on 16 vCPUs (AMD EPYC).", "r²SCAN single point (10 atoms, 320 k-points, spin-polarised): 41 s on 4 vCPUs (Intel Xeon).", "r²SCAN single point, 7 runs (20 atoms, 160 k-points, spin-polarised): 29 s to 1.7 min each on 16 vCPUs (Intel Xeon), summing to 6.3 min.", "r²SCAN relaxation (20 atoms, 128 k-points, spin-polarised, 6 steps): 60 min on 4 vCPUs (Intel Xeon).", "r²SCAN single point (20 atoms, 160 k-points, spin-polarised): 3.0 min on 4 vCPUs (Intel Xeon).", "Together these used 6.7 vCPU-hours."]}}